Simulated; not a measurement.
{"formula": "Ge", "space_group": "Fd-3m", "property": "relaxed structure and ground state", "method": {"name": "r²SCAN0", "program": "dft", "in_general": "The crystal is relaxed with density functional theory in a plane-wave PAW code, using r²SCAN0, a hybrid of r²SCAN with a quarter of exact exchange, with spin. DFT starts from a learned potential's guess (PET-MAD or PET-OMat) where that lies near the starting structure, and from the starting structure too where the guess goes far. A few collinear magnetic orders are tried wherever a moment survives, and the relaxation keeps the starting symmetry unless such an order lowers it. All this is at 0 K, for perfectly ordered crystals, without zero-point energy, spin–orbit coupling, a Hubbard U or long-range dispersion forces. Here r²SCAN relaxes each crystal first and searches its magnetic orders. r²SCAN0 then relaxes it again on a coarser k-mesh, and its energy is corrected to the usual mesh by the change that r²SCAN shows between the two. In HSE06, where we tested it, that leaves an error of about 2 meV per atom in an insulator, and up to 20 in a metal. Where both functionals give a crystal no moments and a gap of over 0.15 eV, and r²SCAN shows that the coarser mesh displaces its structure, that is corrected in the same way.", "caveats": ["r²SCAN0 is meant for wide gaps. In our tests, those that it put under 5 eV were 0.8 eV too wide on average."]}, "structure": {"origin_choice": 2, "cell": {"a": 5.639}, "sites": [["Ge", "8a", 0.125, 0.125, 0.125]], "relaxed_in": "r²SCAN0", "starting_structure": "a measured one from the Crystallography Open Database", "before_relaxation": {"space_group": "Fd-3m", "origin_choice": 2, "cell": {"a": 5.658}, "sites": [["Ge", "8a", 0.125, 0.125, 0.125]]}}, "values": {"volume_Å3_per_atom": 22.41, "density_g_per_cm3": 5.38, "formation_energy_eV_per_atom": 0.0, "band_gap_eV": 1.55, "least_direct_gap_eV": 1.7, "magnetic_order": "none"}, "measured": ["Measured at 298 K: a = 5.658 Å (Hom et al., Journal of Applied Crystallography, 1975; COD 9011999). The relaxed volume is 1.0% smaller."], "notes_on_the_results": {"notes": ["Relaxed Ge: space group Fd-3m, 2 atoms in the primitive cell, 22.41 Å³ per atom, 5.38 g/cm³", "Neighbours: Ge has 4 Ge at 2.44 Å [tetrahedron].", "Formation energy: 0.000 eV per atom, from Ge (space group Fd-3m).", "Magnetism: no moments.", "r²SCAN had relaxed the crystal to 22.82 Å³ per atom.", "Band gap (r²SCAN0): 1.55 eV, indirect, from Γ to L. The least direct gap is 1.70 eV, at Γ. On this structure r²SCAN's gap is 0.50 eV, and its least direct gap is 0.54 eV. r²SCAN0 is meant for wide gaps. In our tests, those that it put under 5 eV were 0.8 eV too wide on average."]}, "run_times": {"this_calculation": ["r²SCAN single point, 4 runs (2 atoms): from 1 s (9×9×9 k-mesh) to 2 s (6×6×6 k-mesh, spin-polarised) on 4 vCPUs (Intel Xeon), summing to 5 s.", "r²SCAN relaxation (2 atoms, 7×7×7 k-mesh, 4 steps): 2 s on 4 vCPUs (Intel Xeon 6975P-C).", "r²SCAN0 relaxation (2 atoms, 6×6×6 k-mesh, 3 steps): 24 s on 16 vCPUs (Intel Xeon).", "r²SCAN single point with band energies, 3 runs (2 atoms, 8×8×8 k-mesh): from 1 s (bands at 12 k-points) to 3 s (bands at 11 k-points) on 4 vCPUs (Intel Xeon), summing to 6 s.", "r²SCAN0 single point (2 atoms, 7×7×7 k-mesh): 3 s on 16 vCPUs (Intel Xeon).", "r²SCAN0 single point with band energies (2 atoms, 7×7×7 k-mesh, bands at 3 k-points): 11 s on 16 vCPUs (Intel Xeon).", "Together these used 11 vCPU-minutes."]}}